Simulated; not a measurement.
{"formula": "Ba4BiOTe", "space_group": "Cmcm", "property": "plasma frequency and Fermi velocity", "method": {"name": "r²SCAN+rVV10", "program": "The DFT code and BoltzTraP2 26.3.1", "known_error": "In our tests on 28 metals, its plasma frequencies missed the measured ones by 13% in the median and were mostly too high, most of all in the magnets Fe and FeSn, at 1.7 and 2.6 times the measured."}, "notes": ["BoltzTraP2 interpolated the bands from 1368 irreducible k-points. The sums over the Fermi surface are at 300 K, without spin–orbit coupling. The plasma frequency is Drude's, unscreened. All electrons are taken to have one mean free path λ, which isn't calculated. Correlations that make electrons heavier are left out."], "structure": {"cell": {"a": 7.333, "b": 19.027, "c": 7.269}, "sites": [["Ba", "4c", 0, 0.0682, 0.25], ["Ba", "4c", 0, 0.4154, 0.25], ["Ba", "8d", 0.25, 0.25, 0], ["Bi", "4c", 0, 0.8875, 0.25], ["O", "4c", 0, 0.2795, 0.25], ["Te", "4c", 0, 0.6125, 0.25]], "relaxed_in": "r²SCAN+rVV10", "starting_structure": "a calculated one from the Alexandria database"}, "values": {"plasma_frequency_eV": 1.98, "rms_fermi_velocity_1e5_m_per_s": 2.82, "resistivity_times_mean_free_path_1e-16_ohm_m2": 37.5, "lowest_plasma_frequency_eV": 1.3, "highest_plasma_frequency_eV": 2.35, "resistivity_times_mean_free_path_along_best_axis_1e-16_ohm_m2": 28.3, "resistivity_times_mean_free_path_along_worst_axis_1e-16_ohm_m2": 76.9}, "ground_state": {"method": "r²SCAN+rVV10", "program": "dft", "energy_above_hull_meV_per_atom": 70, "magnetic_order": "none"}, "notes_on_the_results": {"notes": ["The plasma frequency is 2.35 eV along c, 2.13 along a and 1.30 along b, with a root mean square of 1.98. On their own k-mesh, these sums have 0.68 states per eV and atom at the Fermi level.", "The resistivity times λ is 28.3 × 10⁻¹⁶ Ω m² along c, 31.8 along a and 76.9 along b, with a harmonic mean of 37.5."]}, "run_times": {"this_property": ["r²SCAN+rVV10 single point with band energies, 9 runs (14 atoms, 100 k-points): from 13 s (bands at 36 k-points) to 2.1 min (bands at 1,368 k-points) on 16 vCPUs, summing to 7.3 min.", "BoltzTraP2, band interpolation and Boltzmann transport, 5 runs (14 atoms, 8 bands): from 2 s (36 irreducible k-points) to 10 s (1,368 irreducible k-points) on 4 vCPUs (Intel Xeon), summing to 19 s.", "Together these used 2.0 vCPU-hours."]}}